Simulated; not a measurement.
{"formula": "CaNi6As4", "space_group": "P-6m2", "property": "electric field gradients and quadrupole couplings", "method": {"name": "r²SCAN", "program": "our DFT code", "known_error": "In our tests on 74 crystals, 83 quadrupole couplings of various elements lay typically 10% from the measured ones, and within 25% four times in five, though small ones can be far off."}, "notes": ["The gradients are for atoms at rest. Vzz is the tensor's principal value of largest size. A coupling is the size of eQVzz/h, for the isotope's tabulated quadrupole moment Q (Stone, IAEA, INDC(NDS)-0833, 2021). A site's number counts its element's sites in the structure's order."], "caution": "Some of these results are doubtful; see the notes after them.", "structure": {"cell": {"a": 6.839, "c": 3.713}, "sites": [["Ca", "1a", 0, 0, 0], ["Ni", "3j", 0.5395, 0.4605, 0], ["Ni", "3k", 0.205, 0.795, 0.5], ["As", "1c", "1/3", "2/3", 0], ["As", "3k", 0.8137, 0.1863, 0.5]], "relaxed_in": "r²SCAN", "starting_structure": "a calculated one from the Alexandria database"}, "values": {"sites": {"Ca": {"Vzz_1e21_V_per_m2": -1.67, "asymmetry": 0.0, "isotope": "43Ca", "quadrupole_coupling_size_MHz": 1.65, "highest_NQR_line_MHz": 0.353}, "Ni1": {"Vzz_1e21_V_per_m2": 4.0, "asymmetry": 0.5, "isotope": "61Ni", "quadrupole_coupling_size_MHz": 15.7, "highest_NQR_line_MHz": 8.16}, "Ni2": {"Vzz_1e21_V_per_m2": -1.49, "asymmetry": 0.79, "isotope": "61Ni", "quadrupole_coupling_size_MHz": 5.84, "highest_NQR_line_MHz": 3.21}, "As1": {"Vzz_1e21_V_per_m2": -2.95, "asymmetry": 0.0, "Vzz_axis": "along c", "isotope": "75As", "quadrupole_coupling_size_MHz": 22.2, "highest_NQR_line_MHz": 11.1}, "As2": {"Vzz_1e21_V_per_m2": 3.72, "asymmetry": 0.53, "Vzz_axis": "at right angles to c", "isotope": "75As", "quadrupole_coupling_size_MHz": 28.0, "highest_NQR_line_MHz": 14.7}}}, "ground_state": {"method": "r²SCAN", "program": "our DFT code", "energy_above_hull_meV_per_atom": 61, "magnetic_order": "none"}, "notes_on_the_results": {"notes": ["By Löwdin's projections, As1's p orbital along the axis of Vzz holds 1.35 electrons, and the two across it 1.32 each on average; As2's p orbital along the axis of Vzz holds 1.21 electrons, and the two across it 1.30 each on average. These counts move charge from anions to cations, so they compare only between sites with like neighbours, and to about 0.03 electron. In our tests an imbalance of under 0.2 electron followed the gradient poorly.", "The gradient at Ni1 and Ni2 is less sure than the known error says. In our repeats of gradients over 0.3 × 10²¹ V/m² that passed our other checks, our DFT code's and VASP's sizes differed by over a quarter at 17 of 48 sites of Ni and 12 of 44 of Ir, against 4% of all others.", "At Ca, Ni1 and Ni2, a coarser mesh of k-points may change the gradient by up to a quarter, or by 0.04 × 10²¹ V/m² where it is small."]}, "run_times": {"this_property": ["Our DFT code, r²SCAN single point with electric field gradients (11 atoms, 1,700 k-points): 22 s on 16 vCPUs (AMD EPYC).", "Our DFT code, r²SCAN single point with electric field gradients (11 atoms, 832 k-points): 46 s on 4 vCPUs (AMD EPYC).", "Our DFT code, r²SCAN single point (11 atoms, 832 k-points): 68 s on 4 vCPUs (AMD EPYC).", "Together these used 13 vCPU-minutes."]}}